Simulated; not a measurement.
{"material": "amorphous SiO₂/largely crystalline HfO₂ with an oxide layer of 75% P and 25% Ga", "family": "dipole layers between amorphous silica and largely crystalline hafnia", "design": {"dopant": "P", "codopant": "Ga", "share": 25}, "added_cations_1e14_per_cm2": {"Ga": 1.81, "P": 5.44}, "method": "Learned potentials made this structure. NEP89 quenched the two films, and PET-MAD relaxed them, and then, with every mass set to 25 u, melted the middle of the stack at 5000 K, held it at 3200 K for 4.5 ps, cooled it to 1400 K in 9 ps and then to 100 K, and relaxed it. r²SCAN at 500 eV (PAW, Γ point, dipole correction) then relaxed it for up to 12 steps, towards 0.12 eV/Å. Atoms tagged 0 stayed where the potentials put them, and those tagged 2 moved as one body. The undoped stacks' and crystalline oxides' values were calculated beforehand in the DFT code, with the same PAW files. A threshold shift is the vacuum step of a blank, which is the same stack with a layer of HfO₂, less this stack's. In trials with P alone, no chain of bonds joined the silica to the hafnia in 3 of 16 cells. The shift of such a cell is that of two separate faces with the oxide between them, and not of a bonded gate stack.", "check_against_measurements": "This method missed its check: for six elements, differences between mean shifts were 0.32 V off, where 0.25 was allowed and predicting no change gives 0.44. That supports a large change's direction, and not its size. The other quantities are unchecked. No measured shift was compared for Ga. No measured shift was compared for P.", "limits": "There is no silicon channel, gate metal or fixed charge, and the layer was put at the interface by hand. The potentials have no explicit long-range electrostatics. PET-MAD's energies favour large dipoles more than r²SCAN's do, so it probably exaggerates differences between layers. The slab's free faces can set its gap. The melt's height is fixed by an assumed volume for each oxide, which the added thickness mostly repeats.", "note": "This is one small glass. Its step scatters from glass to glass by 0.6 to 1.2 V, depending on the layer, so only the mean of many is a prediction. A state's shares are as the DFT code divides it among the atoms, and another division would give other shares.", "zero_of_the_shifts": "The blank only adds HfO₂ to HfO₂, which should shift nothing, yet its vacuum step lies 0.26 ± 0.05 V from that of the stack with no layer, for an unknown cause. So the zero of these shifts is unsure by about that much, and those from the blank were mostly more negative than the measured ones.", "threshold_shift_of_all_cells_V": {"mean": -0.287, "standard_error": 0.1, "cells": 124, "mean_from_the_stack_with_no_layer": -0.021}, "left_out_of_the_mean_because": "the gap was under 0.2 eV", "r2SCAN": {"vacuum_step_hafnia_less_silica_eV": -1.125, "slab_gap_eV": 0.027, "highest_filled_state_shares": {"O": 0.96, "Si": 0.0, "Hf": 0.03, "Ga": 0.0, "P": 0.01}, "lowest_empty_state_shares": {"O": 0.96, "Si": 0.0, "Hf": 0.02, "Ga": 0.01, "P": 0.01}, "threshold_shift_V": 0.099, "largest_force_left_eV_per_angstrom": 0.085, "dopants": {"Ga": {"effective_coordination_number": 3.95, "oxygen_bond_angstrom": 1.84, "share_of_its_oxygens_on_Si": 0.12, "share_of_its_oxygens_on_Hf": 0.62}, "P": {"effective_coordination_number": 3.72, "oxygen_bond_angstrom": 1.536, "share_of_its_oxygens_on_Si": 0.18, "share_of_its_oxygens_on_Hf": 0.59}}, "Si_O_Si_bridges": 45, "oxygens_on_one_Si": 5, "O_O_bonds": 0}, "structure_from_the_learned_potentials": {"cell_angstrom": [10.5, 10.5, 30.0], "elements": "O Si O Si O O O O O O Si O Si O O O O Si O Si O O O Si O O Si O O O O Si Si Si O O Si O Si O O O O O O O Si Si Si O Si O Si Si O Si O O O O Si O Si Si O O O O O O Si O O Hf O O O O O O O Hf O O Hf O O Hf Hf Hf Hf O O O O O Hf O O O O O Hf O Hf Hf Hf O Hf O Hf Hf O O O Hf O Hf Hf O O O O Hf O O O O O O Hf O O Hf O O Hf O O Hf Hf O O O O O O O O O O Ga O O O O P O P O O P P O O P O P Ga O", "tags": "10001100010110110101101110011001111100011100111000100111100001000000010011211212221112221112221121211221212112211211211221221222211222112112221111111111111111111111111111", "positions_angstrom": [[0.802, 3.299, 10.346], [8.499, 0.38, 6.602], [6.005, 5.307, 8.194], [9.253, 5.872, 7.137], [7.628, 1.343, 12.68], [6.594, 3.595, 10.408], [2.183, 1.842, 8.383], [8.112, 10.235, 8.045], [0.698, 2.908, 6.462], [6.323, 8.897, 9.336], [9.8, 2.844, 7.309], [9.315, 3.263, 12.089], [1.011, 1.87, 9.528], [5.594, 0.103, 7.576], [2.927, 6.276, 10.968], [9.12, 10.329, 11.273], [1.512, 9.627, 8.051], [6.555, 8.238, 10.79], [10.091, 1.973, 8.646], [9.326, 7.014, 10.04], [4.225, 4.284, 9.73], [7.318, 10.379, 5.59], [6.88, 0.803, 10.093], [3.677, 4.869, 11.148], [6.781, 9.419, 11.886], [7.854, 5.862, 6.304], [1.434, 7.113, 6.288], [0.952, 9.656, 12.483], [2.915, 8.582, 9.985], [1.994, 0.681, 6.022], [9.397, 4.352, 7.676], [2.417, 9.704, 13.221], [0.109, 9.765, 11.094], [10.392, 4.189, 11.332], [0.894, 4.596, 12.578], [3.436, 0.377, 12.534], [5.011, 2.874, 6.387], [5.503, 6.865, 6.087], [4.252, 7.87, 6.094], [7.859, 7.267, 10.725], [3.164, 8.368, 12.643], [0.868, 0.446, 10.289], [9.069, 6.907, 8.4], [4.816, 9.271, 5.379], [9.865, 5.574, 10.644], [5.162, 7.521, 11.146], [5.96, 3.646, 11.945], [2.5, 8.381, 8.443], [2.096, 2.129, 6.778], [8.59, 2.023, 6.58], [3.562, 7.748, 11.226], [5.71, 4.23, 5.806], [5.738, 3.947, 9.07], [8.29, 2.725, 13.244], [7.037, 3.758, 13.104], [7.6, 0.266, 11.496], [3.42, 7.127, 15.639], [1.685, 7.072, 7.907], [0.053, 6.23, 6.169], [9.991, 10.393, 6.296], [1.025, 9.971, 6.521], [5.034, 4.959, 12.052], [6.66, 10.376, 8.757], [6.28, 5.552, 6.593], [3.852, 8.416, 7.561], [5.303, 1.534, 5.505], [3.381, 3.003, 6.353], [5.571, 2.79, 7.932], [1.128, 8.597, 5.693], [7.596, 1.329, 16.484], [5.718, 0.02, 5.952], [2.946, 6.941, 5.602], [5.669, 0.425, 18.648], [8.457, 8.814, 18.859], [6.388, 9.113, 22.802], [8.125, 5.156, 20.9], [4.718, 7.429, 20.542], [6.386, 3.866, 22.803], [7.204, 2.4, 19.324], [8.139, 3.54, 24.614], [8.138, 8.792, 24.614], [4.636, 4.981, 23.096], [4.413, 4.912, 20.703], [9.947, 5.094, 18.766], [8.216, 3.974, 18.71], [9.887, 9.114, 22.798], [1.145, 1.098, 24.561], [8.137, 10.229, 23.088], [1.371, 9.963, 18.884], [0.989, 3.475, 18.71], [5.87, 2.07, 17.377], [9.89, 1.14, 22.607], [4.639, 1.098, 24.561], [2.884, 3.868, 22.804], [2.424, 10.021, 14.755], [9.656, 10.328, 18.871], [4.638, 10.228, 23.089], [4.792, 10.204, 20.971], [1.135, 3.538, 24.621], [0.922, 10.347, 20.944], [9.766, 2.995, 19.99], [6.387, 6.391, 22.612], [2.887, 7.644, 24.193], [6.803, 5.659, 18.755], [2.887, 2.391, 24.188], [2.525, 5.368, 16.528], [9.888, 2.394, 24.189], [1.57, 3.671, 16.891], [9.897, 1.093, 20.443], [1.133, 8.791, 24.615], [1.137, 4.979, 23.096], [9.866, 6.182, 20.423], [3.15, 10.232, 17.949], [2.89, 1.144, 22.601], [8.054, 0.152, 20.92], [2.882, 6.532, 20.258], [4.633, 3.538, 24.617], [6.578, 6.751, 20.408], [4.527, 9.182, 19.218], [9.89, 3.863, 22.802], [8.13, 1.101, 24.558], [8.448, 7.694, 20.528], [1.143, 6.351, 24.565], [1.136, 10.23, 23.088], [0.624, 6.511, 16.624], [2.892, 6.394, 22.609], [2.886, 9.119, 22.806], [9.887, 6.39, 22.611], [8.139, 6.35, 24.567], [1.175, 5.569, 21.007], [6.225, 1.106, 20.5], [6.386, 1.141, 22.602], [4.638, 8.788, 24.614], [6.388, 7.642, 24.193], [2.556, 8.48, 19.785], [4.529, 1.513, 16.116], [9.888, 7.646, 24.19], [4.703, 3.265, 18.709], [2.4, 5.63, 18.584], [6.385, 2.393, 24.186], [8.139, 4.98, 23.094], [4.638, 6.348, 24.571], [0.006, 7.676, 18.995], [4.904, 9.171, 15.916], [4.936, 2.344, 12.218], [2.589, 3.322, 20.035], [9.363, 2.931, 17.259], [2.655, 4.864, 14.266], [10.065, 0.854, 15.959], [9.047, 7.936, 17.125], [6.948, 3.846, 17.029], [5.919, 5.363, 17.086], [10.356, 8.256, 10.412], [4.323, 4.721, 16.64], [5.97, 6.918, 16.076], [8.834, 2.699, 14.742], [9.019, 1.86, 16.168], [6.531, 8.487, 19.151], [0.073, 7.693, 17.349], [4.386, 7.618, 17.84], [0.908, 8.948, 17.145], [2.363, 4.234, 12.967], [4.653, 7.713, 16.311], [2.976, 2.043, 10.693], [2.557, 2.62, 13.119], [4.101, 3.466, 20.083], [4.797, 2.507, 21.044], [3.467, 1.82, 12.061], [3.577, 10.487, 16.12], [1.036, 1.468, 18.93]]}, "structure_after_r2SCAN": {"cell_angstrom": [10.5, 10.5, 30.0], "elements": "O Si O Si O O O O O O Si O Si O O O O Si O Si O O O Si O O Si O O O O Si Si Si O O Si O Si O O O O O O O Si Si Si O Si O Si Si O Si O O O O Si O Si Si O O O O O O Si O O Hf O O O O O O O Hf O O Hf O O Hf Hf Hf Hf O O O O O Hf O O O O O Hf O Hf Hf Hf O Hf O Hf Hf O O O Hf O Hf Hf O O O O Hf O O O O O O Hf O O Hf O O Hf O O Hf Hf O O O O O O O O O O Ga O O O O P O P O O P P O O P O P Ga O", "tags": "10001100010110110101101110011001111100011100111000100111100001000000010011211212221112221112221121211221212112211211211221221222211222112112221111111111111111111111111111", "positions_angstrom": [[0.906, 3.299, 10.283], [8.499, 0.38, 6.602], [6.005, 5.307, 8.194], [9.253, 5.872, 7.137], [7.633, 1.287, 12.636], [6.565, 3.582, 10.418], [2.183, 1.842, 8.383], [8.112, 10.235, 8.045], [0.698, 2.908, 6.462], [6.348, 8.882, 9.32], [9.8, 2.844, 7.309], [9.223, 3.211, 11.764], [1.007, 1.852, 9.489], [5.594, 0.103, 7.576], [2.897, 6.207, 10.942], [9.108, 10.28, 11.218], [1.512, 9.627, 8.051], [6.562, 8.186, 10.758], [10.091, 1.973, 8.646], [9.341, 7.014, 10.016], [4.212, 4.284, 9.664], [7.318, 10.379, 5.59], [6.858, 0.791, 10.096], [3.645, 4.8, 11.081], [6.765, 9.364, 11.867], [7.854, 5.862, 6.304], [1.434, 7.113, 6.288], [0.958, 9.596, 12.415], [2.926, 8.548, 9.98], [1.994, 0.681, 6.022], [9.397, 4.352, 7.676], [2.442, 9.614, 13.077], [0.104, 9.744, 11.04], [10.393, 4.158, 11.196], [0.812, 4.414, 12.544], [3.489, 0.247, 12.385], [5.011, 2.874, 6.387], [5.503, 6.865, 6.087], [4.252, 7.87, 6.094], [7.884, 7.237, 10.719], [3.175, 8.255, 12.587], [0.878, 0.46, 10.298], [9.069, 6.907, 8.4], [4.816, 9.271, 5.379], [9.925, 5.577, 10.579], [5.18, 7.421, 11.072], [5.933, 3.585, 11.952], [2.5, 8.381, 8.443], [2.096, 2.129, 6.778], [8.59, 2.023, 6.58], [3.584, 7.658, 11.166], [5.71, 4.23, 5.806], [5.738, 3.947, 9.07], [8.335, 2.691, 13.017], [7.064, 3.708, 13.076], [7.586, 0.2, 11.46], [3.668, 6.853, 15.134], [1.685, 7.072, 7.907], [0.053, 6.23, 6.169], [9.991, 10.393, 6.296], [1.025, 9.971, 6.521], [4.949, 4.847, 12.069], [6.66, 10.376, 8.757], [6.28, 5.552, 6.593], [3.852, 8.416, 7.561], [5.303, 1.534, 5.505], [3.381, 3.003, 6.353], [5.571, 2.79, 7.932], [1.128, 8.597, 5.693], [7.953, 1.075, 15.979], [5.718, 0.02, 5.952], [2.946, 6.941, 5.602], [5.98, 0.13, 18.098], [8.675, 8.689, 18.565], [6.631, 8.785, 22.242], [8.362, 4.865, 20.321], [4.943, 7.16, 20.026], [6.628, 3.538, 22.243], [7.465, 2.129, 18.824], [8.381, 3.212, 24.054], [8.381, 8.464, 24.055], [4.879, 4.652, 22.537], [4.669, 4.636, 20.142], [10.151, 4.898, 18.24], [8.44, 3.764, 18.28], [10.13, 8.786, 22.239], [1.387, 0.77, 24.002], [8.379, 9.901, 22.529], [1.641, 9.718, 18.361], [1.209, 3.358, 18.3], [6.229, 1.771, 16.859], [10.133, 0.812, 22.048], [4.881, 0.77, 24.001], [3.127, 3.539, 22.244], [2.496, 9.931, 14.612], [9.979, 10.151, 18.3], [4.881, 9.9, 22.53], [5.039, 9.926, 20.42], [1.378, 3.21, 24.062], [1.175, 10.069, 20.386], [10.014, 2.798, 19.519], [6.63, 6.062, 22.052], [3.129, 7.316, 23.633], [7.026, 5.414, 18.239], [3.129, 2.063, 23.629], [2.59, 5.235, 16.084], [10.13, 2.066, 23.63], [1.764, 3.486, 16.445], [10.173, 0.88, 19.9], [1.376, 8.463, 24.056], [1.38, 4.651, 22.536], [10.096, 5.95, 19.922], [3.441, 10.021, 17.496], [3.132, 0.816, 22.042], [8.332, -0.228, 20.271], [3.115, 6.279, 19.805], [4.876, 3.21, 24.057], [6.807, 6.484, 19.907], [4.779, 8.895, 18.708], [10.133, 3.535, 22.243], [8.373, 0.773, 23.999], [8.653, 7.424, 20.114], [1.386, 6.023, 24.006], [1.379, 9.902, 22.528], [0.728, 6.318, 16.172], [3.134, 6.066, 22.049], [3.128, 8.79, 22.247], [10.13, 6.062, 22.052], [8.382, 6.022, 24.007], [1.392, 5.201, 20.432], [6.492, 0.795, 19.961], [6.628, 0.813, 22.043], [4.881, 8.46, 24.055], [6.631, 7.314, 23.634], [2.785, 8.186, 19.226], [4.881, 1.283, 15.596], [10.13, 7.318, 23.631], [4.989, 3.076, 18.091], [2.549, 5.387, 18.128], [6.628, 2.065, 23.627], [8.382, 4.652, 22.534], [4.88, 6.019, 24.011], [0.2, 7.486, 18.55], [5.136, 8.9, 15.356], [4.991, 2.237, 12.268], [2.884, 3.039, 19.446], [9.672, 2.674, 16.873], [2.692, 4.692, 14.042], [10.39, 0.706, 15.418], [9.199, 7.817, 16.732], [7.208, 3.596, 16.521], [6.201, 5.128, 16.576], [10.38, 8.247, 10.351], [4.485, 4.608, 16.279], [6.202, 6.621, 15.478], [9.145, 2.649, 14.405], [9.336, 1.709, 15.708], [6.775, 8.208, 18.672], [0.202, 7.519, 16.905], [4.684, 7.354, 17.302], [1.118, 8.704, 16.659], [2.308, 4.045, 12.765], [4.923, 7.448, 15.78], [3.176, 1.967, 10.562], [2.517, 2.455, 12.945], [4.382, 3.22, 19.49], [5.064, 2.214, 20.396], [3.55, 1.702, 11.95], [3.892, 10.288, 15.695], [1.3, 1.278, 18.494]]}, "run_times": ["melt and quench of 2 cells with the learned potential PET-MAD, 64 runs (170 atoms): 2,056 to 5,456 s each on 4 vCPUs (AMD EPYC, Intel Xeon).", "r²SCAN relaxation, 127 runs (170 atoms): 117 to 1,226 s each on 16 vCPUs (AMD EPYC, Intel Xeon).", "HSE06 single point, 4 runs (170 atoms): 515 to 1,251 s each on 16 vCPUs (AMD EPYC, Intel Xeon)."]}